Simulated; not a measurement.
{"formula": "NiGa2S4", "space_group": "P-3m1", "property": "band gap", "method": {"name": "HSE06, without phonons or spin–orbit coupling", "program": "dft", "known_error": "In our tests on 44 magnetic insulators of 3d metals, HSE06 missed the measured gap, mostly an edge of absorption, by 0.7 eV on average, and was usually too wide."}, "notes": ["Whether the gap is direct is judged in the zone of the magnetic cell, which is 4 times as large as the crystal's primitive cell and folds its bands.", "HSE06 can open a false gap in a magnetic chalcogenide, pnictide or intermetallic compound of V, Cr, Fe, Co or Ni that is really a metal, or make a real gap far too wide: in one of our tests three times the measured one.", "The remaining notes are on the crystal's structure and ground state.", "r²SCAN+rVV10 can choose the wrong magnetic order, or give one to a crystal that really has none."], "caution": "The crystal's structure or ground state is in some doubt; see the notes after the results.", "structure": {"cell": {"a": 3.612, "c": 12.022}, "sites": [["Ni", "1a", 0, 0, 0], ["Ga", "2d", "1/3", "2/3", 0.2818], ["S", "2d", "1/3", "2/3", 0.0991], ["S", "2d", "1/3", "2/3", 0.6327]], "relaxed_in": "r²SCAN+rVV10", "starting_structure": "a calculated one from the Materials Project"}, "values": {"band_gap_eV": 2.09, "gap_type": "direct", "least_direct_gap_eV": 2.09}, "measured": ["Measured: band gap 1.6 eV (0 K, indirect absorption edge against temperature).", "Measured: optical gap 1.5 eV (trigonal layered, single crystal, reflectance with Kramers-Kronig analysis).", "Measured: smallest direct gap 1.71 eV (0 K, direct absorption edge against temperature)."], "ground_state": {"method": "r²SCAN+rVV10", "program": "dft", "energy_above_hull_meV_per_atom": 0, "band_gap_eV": 1.13, "magnetic_order": "antiferromagnetic"}, "notes_on_the_results": {"notes": ["The remaining notes are on the crystal's structure and ground state.", "Learned potentials relaxed some other structures of this formula and put them higher, and DFT didn't calculate them, so one may still be lower.", "In rougher runs, whose k-points may differ, another magnetic order has nearly the lowest one's energy, and a gap in r²SCAN+rVV10 that is about 0.4 eV wider.", "In its magnetic order, a distortion shifts atoms by up to 0.02 Å, which is averaged out in the structure that is given."]}, "run_times": {"this_property": ["HSE06 single point with band energies (28 atoms, 18 k-points, bands at 3 k-points, spin-polarised): 21 min on 16 vCPUs (Intel Xeon)."]}}